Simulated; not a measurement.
{"formula": "Ta3SBr7", "space_group": "Cm", "property": "lattice thermal conductivity", "of": {"temperature_K": 600}, "method": {"name": "the phonons' Boltzmann equation with three-phonon, four-phonon and isotope scattering, and wave-like tunnelling between branches, on forces from r²SCAN+rVV10", "program": "The DFT code, phono3py 4.13 and FourPhonon 1.3, with our own scripts for the force constants", "known_error": "In our test of r²SCAN+rVV10 near 300 K on 14 crystals of layers or chains, and none of molecules, it was typically a factor of 1.4 from the measured value, and mostly too high."}, "notes": ["The crystal is taken as perfectly ordered, and any mixing of its elements on one kind of site, as in a solid solution, would usually lower the conductivity, and greatly if their masses differ widely.", "The conductivity is a mean over directions, for the perfect lattice as it is at 0 K, whether or not that survives to this temperature.", "The force constants were fitted to the forces in 142 randomly displaced supercells, with Born charges found by perturbation theory with r²SCAN.", "Across weak bonds the value is the least sure: in three layered crystals, other random supercells moved it by 11 to 24%, and the ratio of the best direction to the worst by up to 37%.", "The strongest bonds set the cubic forces' share, which says little of a loosely held atom.", "The carriers' medians are weighted by the heat that each mode carries, and that of the free path needn't be the product of the other two. These medians follow whichever modes still carry the heat, so more scattering can raise them.", "The carriers' speed along a direction is only its part that way, and the figures that name no direction are of the mean.", "Branches are counted from the lowest at each wavevector.", "The phonons' mesh has 990 wavevectors, and a listed mode's share of the heat is that of all its equivalent wavevectors together. The modes nearest Γ also stand for the longer waves that the mesh misses, so their shares, and those of the lowest frequencies, depend on the mesh.", "Tunnelling between branches is in the conductivity, and is left out of the shares of the heat and of the medians.", "An element's sites are numbered in the order in which the structure lists them.", "Wavevectors q are in the reciprocal axes of the conventional cell.", "The values leave out spin–orbit coupling."], "caution": "The crystal's structure or ground state is in some doubt; see the notes after the results.", "values": {"conductivity_W_per_m_K": 2.1, "conductivity_by_axis_W_per_m_K": {"a": 2.9, "b": 2.9, "c": 1.7}, "principal_conductivities_W_per_m_K": [0.59, 2.9, 2.9], "isotopically_pure_conductivity_W_per_m_K": 2.1, "conductivity_in_100_nm_grains_W_per_m_K": 1.5, "conductivity_by_axis_within_one_100_nm_grain_W_per_m_K": {"a": 2.1, "b": 2.1, "c": 1.2}, "frequency_below_which_heat_is_carried_in_100_nm_grains_cm-1": {"50%": 40, "90%": 92}, "percent_of_heat_by_the_lowest_three_branches_in_100_nm_grains": 86, "lattice_thermal_diffusivity_mm2_per_s": 1.3, "isochoric_heat_capacity_MJ_per_m3_K": 1.63, "heat_carriers": {"median_free_path_nm": 27, "median_speed_km_per_s": 2.1, "median_lifetime_ps": 12, "percent_of_heat_capacity_that_carries_half_the_heat": 1.2}, "heat_carriers_along_the_best_direction": {"median_speed_km_per_s": 1.9, "median_lifetime_ps": 11, "percent_of_heat_capacity_that_carries_half_the_heat": 0.71}, "heat_carriers_along_the_worst_direction": {"median_speed_km_per_s": 1.3, "median_lifetime_ps": 23, "percent_of_heat_capacity_that_carries_half_the_heat": 0.15}, "frequency_below_which_heat_is_carried_cm-1": {"50%": 34, "90%": 65}, "percent_of_heat_by_frequency_cm-1": {"0 to 20": 20, "20 to 40": 40, "40 to 60": 25, "60 to 80": 6, "80 to 100": 1, "100 to 120": 2, "120 to 140": 3, "over 140": 2}, "percent_of_heat_by_branch": {"1": 26, "2": 29, "3": 36, "4": 0, "5": 1, "6": 1, "7 to 33": 8}, "modes_that_carry_the_most_heat": [{"branch": 3, "at": "q = (0, 1/11, 1/9)", "equivalent_wavevectors": 4, "frequency_cm-1": 19, "speed_km_per_s": 3.5, "lifetime_ps": 40, "percent_of_heat": 2.5}, {"branch": 3, "at": "q = (1/5, 0, −1/9)", "equivalent_wavevectors": 2, "frequency_cm-1": 22, "speed_km_per_s": 4.0, "lifetime_ps": 42, "percent_of_heat": 2.1}, {"branch": 3, "at": "q = (0, 1/11, 0)", "equivalent_wavevectors": 2, "frequency_cm-1": 17, "speed_km_per_s": 4.0, "lifetime_ps": 61, "percent_of_heat": 2.1}, {"branch": 3, "at": "q = (1/5, 0, 0)", "equivalent_wavevectors": 2, "frequency_cm-1": 23, "speed_km_per_s": 3.8, "lifetime_ps": 46, "percent_of_heat": 1.9}, {"branch": 3, "at": "q = (1/5, 1/11, −1/9)", "equivalent_wavevectors": 4, "frequency_cm-1": 28, "speed_km_per_s": 3.9, "lifetime_ps": 19, "percent_of_heat": 1.4}, {"branch": 3, "at": "q = (1/5, 1/11, 0)", "equivalent_wavevectors": 4, "frequency_cm-1": 29, "speed_km_per_s": 3.8, "lifetime_ps": 18, "percent_of_heat": 1.2}, {"branch": 1, "at": "q = (0, 1/11, 1/9)", "equivalent_wavevectors": 4, "frequency_cm-1": 12, "speed_km_per_s": 2.2, "lifetime_ps": 48, "percent_of_heat": 1.2}, {"branch": 2, "at": "q = (1/5, 0, −1/9)", "equivalent_wavevectors": 2, "frequency_cm-1": 13, "speed_km_per_s": 2.4, "lifetime_ps": 65, "percent_of_heat": 1.1}], "heat_capacity_weighted_anharmonic_linewidth_percent_of_frequency": 1.9, "cubic_forces_at_classical_thermal_displacements_percent_of_harmonic": 21, "four_phonon_percent_of_heat_carrying_phonons_scattering": 7, "tunnelling_percent_of_conductivity": 4}, "structure": {"cell": {"a": 12.271, "b": 7.081, "c": 8.775, "beta": 133.88}, "sites": [["Ta", "2a", 0, 0, 0], ["Ta", "4b", 0.2015, 0.2007, 0.0014], ["S", "2a", -0.0016, 0, 0.7253], ["Br", "2a", 0.4367, 0, 0.2709], ["Br", "2a", 0.5209, 0, 0.7766], ["Br", "2a", 0.91, 0, 0.2203], ["Br", "4b", 0.1819, 0.2534, 0.2686], ["Br", "4b", 0.2736, 0.2463, 0.7758]], "relaxed_in": "r²SCAN+rVV10", "starting_structure": "a calculated one from the Materials Project"}, "ground_state": {"method": "r²SCAN+rVV10", "program": "dft", "energy_above_hull_meV_per_atom": 0, "magnetic_order": "none"}, "notes_on_the_results": {"notes": ["The direction of the lowest principal value lies along the normal to a and b.", "The conductivity would be 9% higher without four-phonon scattering, and 4% lower in the relaxation-time approximation.", "Our own correction for the longest sound waves, which phono3py's mesh samples poorly, gives 9% of the conductivity.", "The grains' walls are taken to scatter every phonon. The conductivity in grains includes 0.09 W/(m K) of tunnelling, which was calculated again with the walls' scattering added to the modes' widths. The values by axis within one grain include tunnelling.", "Tunnelling isn't calculated again for the mean values without four-phonon scattering and with one isotope of each element, but is held at 0.09 W/(m K).", "By the fitted force constants, the lowest optical mode at Γ is 73 cm⁻¹, with 97% of its kinetic energy on Br (52% on Br5 and 44% on Br4); and the lowest mode of the waves that double the cell, at q = (0, 0, 1/2), is 20 cm⁻¹, moving the atoms mostly along b, with 50% of its kinetic energy on Ta (33% on Ta2 and 16% on Ta1) and 48% on Br (14% on Br4 and 13% on Br5). Under 40 cm⁻¹ the fit can be off by tens of cm⁻¹, and can hide a weak instability. A mode can be low because its atoms are heavy, so these shares needn't show which atom is held most loosely.", "A separate calculation of its harmonic spectrum, by frozen waves, found no imaginary mode at its own wavevectors.", "The remaining notes are on the crystal's structure and ground state.", "At its size, the gap in r²SCAN+rVV10 is typically 20 to 40% too narrow, by our tests, and can be under half the real one."]}, "run_times": {"this_property": ["Drawing of randomly displaced supercells: 1 s on 4 vCPUs (Intel Xeon).", "r²SCAN+rVV10 single point, 146 runs: from 7 s (33 atoms, 9 k-points) to 22 s (33 atoms, 32 k-points) on 16 vCPUs (AMD EPYC), summing to 29 min.", "r²SCAN DFPT permittivity and Born charges with their ground state (11 atoms, 100 k-points, further k-points of its own for the field's response): 23 s on 16 vCPUs (AMD EPYC).", "phono3py and FourPhonon, phonon Boltzmann transport with three-phonon scattering and randomly sampled four-phonon processes, after a fit of force constants to given forces (11 atoms, 990 three-phonon q-points): 7.6 min on 16 vCPUs (AMD EPYC).", "Together these used 9.8 vCPU-hours."]}}